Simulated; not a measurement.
{"formula": "La3Au3Sb4", "space_group": "I-43d", "property": "lattice thermal conductivity", "of": {"temperature_K": 600}, "method": {"name": "the phonons' Boltzmann equation with three-phonon, four-phonon and isotope scattering, and wave-like tunnelling between branches, on forces from r²SCAN+rVV10", "program": "The DFT code, phono3py 4.13 and FourPhonon 1.3, with our own scripts for the force constants and the isotopes' scattering", "known_error": "In our test of r²SCAN near 300 K on 44 crystals that are bonded in three dimensions, it lay typically 13% above single crystals' measured values and 50% above polycrystals', and one in ten was off by a factor of 2. Our tests used an earlier version of our scripts."}, "notes": ["The crystal is taken as perfectly ordered, and any mixing of its elements on one kind of site, as in a solid solution, would usually lower the conductivity, and greatly if their masses differ widely.", "The conductivity is a mean over directions, for the perfect lattice as it is at 0 K, whether or not that survives to this temperature.", "The force constants were fitted to the forces in 50 randomly displaced supercells, with Born charges found by perturbation theory with r²SCAN.", "The strongest bonds set the cubic forces' share, which says little of a loosely held atom.", "The carriers' medians are weighted by the heat that each mode carries, and that of the free path needn't be the product of the other two. These medians follow whichever modes still carry the heat, so more scattering can raise them.", "Branches are counted from the lowest at each wavevector.", "The phonons' mesh has 343 wavevectors, and a listed mode's share of the heat is that of all its equivalent wavevectors together. The modes nearest Γ also stand for the longer waves that the mesh misses, so their shares, and those of the lowest frequencies, depend on the mesh.", "Tunnelling between branches is in the conductivity, and is left out of the shares of the heat and of the medians.", "The grains' walls are taken to scatter every phonon.", "Wavevectors q are in the reciprocal axes of the conventional cell.", "The values leave out spin–orbit coupling.", "The remaining notes are on the crystal's structure and ground state.", "Without spin–orbit coupling, a narrow gap in r²SCAN+rVV10 of a compound of Sb, Te, Hg or Tl can be too wide as well as too narrow.", "With spin–orbit coupling a gap in r²SCAN+rVV10 is usually too narrow, so it needn't be nearer the real one than the gap without."], "caution": "The crystal's structure or ground state is in some doubt; see the notes after the results.", "structure": {"cell": {"a": 10.158}, "sites": [["La", "12a", 0.375, 0, 0.25], ["Au", "12b", 0.875, 0, 0.25], ["Sb", "16c", 0.0846, 0.0846, 0.0846]], "relaxed_in": "r²SCAN+rVV10", "starting_structure": "a calculated one from the Materials Project"}, "values": {"conductivity_W_per_m_K": 0.91, "isotopically_pure_conductivity_W_per_m_K": 0.91, "conductivity_in_100_nm_grains_W_per_m_K": 0.69, "frequency_below_which_heat_is_carried_in_100_nm_grains_cm-1": {"50%": 32, "90%": 67}, "percent_of_heat_by_the_lowest_three_branches_in_100_nm_grains": 82, "lattice_thermal_diffusivity_mm2_per_s": 0.58, "isochoric_heat_capacity_MJ_per_m3_K": 1.57, "heat_carriers": {"median_free_path_nm": null, "median_speed_km_per_s": 2.0, "median_lifetime_ps": null, "percent_of_heat_capacity_that_carries_half_the_heat": null}, "frequency_below_which_heat_is_carried_cm-1": {"50%": 26, "90%": 54}, "percent_of_heat_by_frequency_cm-1": {"0 to 20": 22, "20 to 30": 33, "30 to 40": 19, "40 to 50": 14, "50 to 60": 3, "60 to 70": 3, "70 to 80": 0, "80 to 90": 0, "90 to 100": 2, "over 100": 4}, "percent_of_heat_by_branch": {"1": 31, "2": 22, "3": 34, "4": 1, "5": 0, "6": 0, "7 to 60": 12}, "modes_that_carry_the_most_heat": [{"branch": 3, "at": "q = (1/7, 1/7, 0)", "equivalent_wavevectors": 12, "frequency_cm-1": 25, "speed_km_per_s": 3.6, "lifetime_ps": null, "percent_of_heat": null}, {"branch": 1, "at": "q = (1/7, 1/7, 0)", "equivalent_wavevectors": 12, "frequency_cm-1": 13, "speed_km_per_s": 2.0, "lifetime_ps": null, "percent_of_heat": null}, {"branch": 3, "at": "q = (2/7, 1/7, 1/7)", "equivalent_wavevectors": 24, "frequency_cm-1": 42, "speed_km_per_s": 3.2, "lifetime_ps": null, "percent_of_heat": null}, {"branch": 2, "at": "q = (1/7, 1/7, 0)", "equivalent_wavevectors": 12, "frequency_cm-1": 14, "speed_km_per_s": 2.1, "lifetime_ps": null, "percent_of_heat": null}, {"branch": 3, "at": "q = (2/7, 0, 0)", "equivalent_wavevectors": 6, "frequency_cm-1": 34, "speed_km_per_s": 3.4, "lifetime_ps": null, "percent_of_heat": null}, {"branch": 1, "at": "q = (2/7, 1/7, 1/7)", "equivalent_wavevectors": 24, "frequency_cm-1": 23, "speed_km_per_s": 1.8, "lifetime_ps": null, "percent_of_heat": null}, {"branch": 2, "at": "q = (2/7, 1/7, 1/7)", "equivalent_wavevectors": 24, "frequency_cm-1": 23, "speed_km_per_s": 1.9, "lifetime_ps": null, "percent_of_heat": null}, {"branch": 1, "at": "q = (3/7, 2/7, 1/7)", "equivalent_wavevectors": 48, "frequency_cm-1": 33, "speed_km_per_s": 1.5, "lifetime_ps": null, "percent_of_heat": null}], "heat_capacity_weighted_anharmonic_linewidth_percent_of_frequency": 3.2, "cubic_forces_at_classical_thermal_displacements_percent_of_harmonic": 27, "four_phonon_percent_of_heat_carrying_phonons_scattering": 8, "tunnelling_percent_of_conductivity": 17}, "ground_state": {"method": "r²SCAN+rVV10", "program": "dft", "energy_above_hull_meV_per_atom": 0, "magnetic_order": "none"}, "notes_on_the_results": {"notes": ["The isotopes' scattering is by Tamura's formula, with each atom's density of modes from our own sum over 16,666 wavevectors, in place of phono3py's widths. The Boltzmann equation's time includes two further solutions that were made as checks.", "The conductivity may not be converged, since the mesh of phonons has only 343 wavevectors.", "In a piezoelectric crystal single modes' lifetimes are sensitive to the dynamical quadrupoles, which are left out. So the listed modes have no lifetimes or shares of the heat, and only the speed is given for the carriers.", "The conductivity would be 8% higher without four-phonon scattering, and unchanged in the relaxation-time approximation.", "Our own correction for the longest sound waves, which phono3py's mesh samples poorly, gives 17% of the conductivity.", "Tunnelling isn't calculated again for the mean values without four-phonon scattering, with one isotope of each element and in grains, but is held at 0.15 W/(m K).", "By the fitted force constants, the lowest optical mode at Γ is 50 cm⁻¹, with 68% of its kinetic energy on Au and 23% on La; and the lowest mode of the waves that double the cell, at N, is 40 cm⁻¹, moving the atoms mostly across the wavevector, with 51% of its kinetic energy on Au, 27% on La and 22% on Sb.", "A separate calculation of its harmonic spectrum, by frozen waves, found no imaginary mode at its own wavevectors.", "The remaining notes are on the crystal's structure and ground state.", "The ground state's band edges weren't searched for again with spin–orbit coupling, so its gap with that may be too wide."]}, "run_times": {"this_property": ["Drawing of randomly displaced supercells: 2 s on 4 vCPUs (AMD EPYC).", "r²SCAN+rVV10 single point, 54 runs: from 19 s (60 atoms, 4 k-points) to 2.7 min (100 atoms, 12 k-points) on 16 vCPUs (AMD EPYC), summing to 40 min.", "r²SCAN DFPT permittivity and Born charges with their ground state (20 atoms, 4×4×4 k-mesh, further k-points of its own for the field's response): 2.8 min on 16 vCPUs (AMD EPYC).", "phono3py and FourPhonon, phonon Boltzmann transport with three-phonon scattering and randomly sampled four-phonon processes, after a fit of force constants to given forces (20 atoms, 343 three-phonon q-points): 2.9 min on 16 vCPUs (Intel Xeon).", "Together these used 12 vCPU-hours."]}}